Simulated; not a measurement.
{"formula": "Cr3Ni", "space_group": "Cmmm", "property": "optical response and colour of a metal", "method": {"name": "r²SCAN", "program": "dft", "known_error": "In our tests on 21 metals, its reflectance near 633 nm missed the measured one by 4 percentage points in the median, but by 19 to 28 in copper, TiN and AuAl₂, and in an earlier test by 38 in VN."}, "notes": ["The spectrum is that of independent particles, without local fields or spin–orbit coupling. The free electrons' damping isn't calculated, but taken as 0.1 eV. The transitions between bands are smeared by 0.1 eV, and their lifetimes, which would smooth peaks and dips, are left out.", "A reflectance is a flat surface's at normal incidence, and the colour is that of its mirror reflection in daylight. They and ε are means over polarisations. The film is free-standing and has that mean ε, and the sunlight is AM1.5G. The sphere is far smaller than the wavelength, and a value for a range is a mean over photon energy. The dip is the lowest clear local minimum from 390 to 750 nm, and its place is only rough.", "These are the figures of the magnetic order that is given, and can change much with that order. The plasma energy and colour can be far off if the moments are false.", "The lowest plasmon is taken as the first energy at which ε₁ rises through zero with an ε₂ under 2, or under 5 if that zero is sharp. The strongest peak of energy loss can lie far higher. Over 8 eV ε₁ often grazes zero, so the plasmon can be many eV wide, and another zero could have counted. Its energy hasn't been tested against measurement.", "The remaining notes are on the crystal's structure and ground state.", "r²SCAN puts the magnetic metals Cr, Fe and Co too low in energy beside many of their compounds, so one that has been made can seem unstable, most of all where that element is among its competing phases.", "r²SCAN can give a metal moments that are too large, or that the real one lacks, and can choose the wrong order."], "values": {"unscreened_plasma_energy_of_free_electrons_eV": 2.79, "least_unscreened_plasma_energy_over_polarisations_eV": 2.38, "polarisation_of_plasmon_and_onset": "along b", "lowest_plasmon_eV": 12.48, "interband_onset_eV": null, "reflectance_percent": {"450 nm": 55, "550 nm": 54, "633 nm": 56, "650 nm": 57}, "permittivity_at_633_nm": {"ε1": 7.7, "ε2": 29}, "dip_in_reflectance": {"wavelength_nm": 560, "reflectance_percent": 54}, "interband_ε2": {"0.5 eV": 33, "0.75 eV": 27, "1 eV": 25, "1.25 eV": 31, "1.5 eV": 36, "2 eV": 28, "3 eV": 25, "5 eV": 11}, "colour_CIELAB": {"L*": 79, "a*": 1, "b*": -1, "C*": 1}, "sunlight_absorbed_by_an_opaque_piece_percent": 44, "daylight_through_a_10_nm_film_percent": 16, "width_of_hyperbolic_range_eV": 0.0, "absorption_of_a_small_sphere_in_water_um2_per_um3": {"400 to 700 nm": 8.8, "700 to 1350 nm": 3.1}, "mean_interband_ε2_from_800_to_2500_nm": 29}, "structure": {"cell": {"a": 3.031, "b": 4.019, "c": 8.089}, "sites": [["Cr", "2a", 0, 0, 0], ["Cr", "4l", 0, 0.5, 0.2593], ["Ni", "2d", 0, 0, 0.5]], "relaxed_in": "r²SCAN", "starting_structure": "a calculated one from the Alexandria database"}, "ground_state": {"method": "r²SCAN", "program": "dft", "energy_above_hull_meV_per_atom": 68, "magnetic_order": "antiferromagnetic"}, "notes_on_the_results": {"notes": ["The free electrons' plasma energy is 2.79 eV (2.6 along a, 3.3 along b and 2.4 along c). The plasmon is given for light polarised along b, where the crystal conducts best. That polarisation's ε₁ first rises through zero at 0.84 eV, but with an ε₂ of 24 that is too damped to count as a plasmon. The lowest zero that is sharp, or has little loss, is the plasmon at 12.48 eV.", "Up to 8 eV, the mean ε₂ of the transitions between bands has local peaks of 38 at 1.4 eV and 3.8 at 7.6 eV. For light polarised along b, the ε₂ of the transitions between bands is already over 1 at 0.3 eV, the lowest energy that is looked at, so no onset is given. A clear window, in which it stays under 1 just above the plasmon, is looked for only where the plasmon lies under 5 eV.", "At 633 nm, depending on the polarisation, it reflects 59% along a, 53% along b and 56% along c, a contrast of 5 points by the unrounded values.", "The absorption of a small sphere of it in water has no strong, clear peak between 0.5 and 5 eV, but rises to 46 μm² per μm³ by 5 eV. The sphere's plasmon needs ε₁ near −3.5 and a small ε₂.", "From 2.76 eV to 3.35 eV, ε₁ is negative for one polarisation and positive for another, and that is the widest of several such stretches. But to count as hyperbolic it has to be larger in size than ε₂ in both, and no such range is 0.05 eV wide. Within that stretch it comes nearest at 3.24 eV, where ε is 2.2 + 25i along a, −0.01 + 27i along b and −1.8 + 21i along c."]}, "run_times": {"this_property": ["r²SCAN single point with independent-particle optics (8 atoms, 864 k-points, 432-point k-mesh for the optics, 133 bands, k·p interpolation between the k-points, spin-polarised): 60 s on 16 vCPUs (AMD EPYC)."]}}